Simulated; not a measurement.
{"series": "A molecule breaks one of its bonds on a bare surface (the etchant: Cl₂)", "what_changes": "the surface and its site", "about": "These values are gathered from the members' own records, and the series may have further members that aren't given here. A pair of members is compared in the methods that have both. The methods disagree on it if two put it in opposite orders, each by more than any stated margin, and it's otherwise too close to tell if one is within that margin. Signs are counted likewise. A percentage is null where the mean size is within the margin. Agreement between methods doesn't show that they're right.", "quantities": [{"quantity": "the barrier from the lowest earlier minimum on the surface to the saddle, in eV", "methods_and_checks": ["Plane-wave PAW DFT on slabs in VASP 6.6.1, with no zero-point terms. A learned potential proposed the structures, r²SCAN+rVV10 converged them, and any other method is a single point on those. This sort of step hasn't been checked against measurements. Where 17 saddles from the same search were set against experiments, mostly for small molecules on silicon and metals, r²SCAN+rVV10's energy from the gas was off by 0.38 eV on average (70% of their mean size), and too low in 16. These checks, and any counts of repeated searches, are from calculations in our DFT code, another code. The quickest 26 of 28 steps that were searched afresh in both codes had the same sort of outcome, though in one a search found only a part of the path. Their r²SCAN+rVV10 barriers and other energies differed by a mean 0.018 eV (under 2%), and by at most 0.05 eV but for two reaction energies (0.13 and 0.28 eV), whose searches probably found different products. The other 2 weren't compared. RPBE has no dispersion term, so can put a state that dispersion binds, as it does a large adsorbed molecule, far too high. The methods' agreement is therefore also counted without it."], "members": [{"member": "a free monolayer of MoS₂, with one top S in 16 missing", "note": "A path with no barrier was found."}, {"member": "a free monolayer of WSe₂", "r²SCAN+rVV10": 1.17, "HSE06-D3(BJ)": 1.38, "rev-vdW-DF2": 0.99, "RPBE": 1.35}, {"member": "bare Cu₂O(111)", "note": "A path with no barrier was found."}, {"member": "bare GaSb(110)", "note": "A path with no barrier was found."}, {"member": "bare Ge(111), with adatoms and rest atoms (2×2)", "note": "A path with no barrier was found."}, {"member": "bare InAs(110)", "note": "A path with no barrier was found."}, {"member": "bare In₀.₅Ga₀.₅As(110)", "note": "Its own record lists a doubt. Its path leads to Cl (on 1 As) + Cl (on 1 Ga), in a form 0.52 eV above the lowest product found in r²SCAN+rVV10. The barrier to that one wasn't calculated.", "r²SCAN+rVV10": 0.03, "HSE06-D3(BJ)": 0.08, "rev-vdW-DF2": 0.01, "RPBE": 0.12}, {"member": "bare MgO(100)", "note": "Its own record lists a doubt.", "r²SCAN+rVV10": 0.89, "HSE06-D3(BJ)": 0.92, "rev-vdW-DF2": 0.91, "RPBE": 1.09}, {"member": "bare Si₀.₅Ge₀.₅(100), with buckled dimers (p(2×2))", "note": "A path with no barrier was found."}, {"member": "bare amorphous Al₂O₃", "note": "Its own record lists a doubt. Its path leads to Cl (on 1 Al) + Cl (on 1 O), in a form 1.37 eV above the lowest product found in r²SCAN+rVV10. The barrier to that one wasn't calculated.", "r²SCAN+rVV10": 0.66, "HSE06-D3(BJ)": 0.62, "rev-vdW-DF2": 0.66, "RPBE": 0.96}, {"member": "bare amorphous InGaZnO₄", "note": "A path with no barrier was found. At the path's end the molecule's bond is only stretched, by 28%. Its full parting wasn't followed, and may have a barrier, and a much lower product."}, {"member": "bare bixbyite In₂O₃(111)", "note": "Its own record lists a doubt. Its path leads to Cl (on 1 In and 1 O) + Cl (on 2 In), in a form 0.58 eV above the lowest product found in r²SCAN+rVV10. The barrier to that one wasn't calculated.", "r²SCAN+rVV10": 0.07, "HSE06-D3(BJ)": 0.26, "rev-vdW-DF2": 0.11, "RPBE": 0.25}, {"member": "bare bixbyite Y₂O₃(111)", "note": "A path with no barrier was found."}, {"member": "bare hexagonal La₂O₃(0001)", "note": "A path with no barrier was found. At the path's end the molecule's bond is only stretched, by 27%. Its full parting wasn't followed, and may have a barrier, and a much lower product."}, {"member": "bare monoclinic ZrO₂(001)", "note": "A path with no barrier was found. At the path's end the molecule's bond is only stretched, by 27%. Its full parting wasn't followed, and may have a barrier, and a much lower product."}, {"member": "bare rutile GeO₂(110)", "note": "Its own record lists a doubt.", "r²SCAN+rVV10": 0.75, "HSE06-D3(BJ)": 1.04, "rev-vdW-DF2": 0.69, "RPBE": 1.12}, {"member": "bare rutile SnO₂(110)", "note": "Its own record lists a doubt.", "r²SCAN+rVV10": 0.11, "HSE06-D3(BJ)": 0.22, "rev-vdW-DF2": 0.12, "RPBE": 0.29}, {"member": "bare wurtzite ZnO(10-10)", "note": "Its own record lists a doubt.", "r²SCAN+rVV10": 0.13, "HSE06-D3(BJ)": 0.09, "rev-vdW-DF2": 0.25, "RPBE": 0.24}, {"member": "bare α-Al₂O₃(1-102)", "note": "Its own record lists a doubt.", "r²SCAN+rVV10": 0.51, "HSE06-D3(BJ)": 0.66, "rev-vdW-DF2": 0.44, "RPBE": 0.73}, {"member": "bare β-Ga₂O₃(010)", "r²SCAN+rVV10": 0.07, "HSE06-D3(BJ)": 0.19, "rev-vdW-DF2": 0.09, "RPBE": 0.22}, {"member": "bare β-Si₃N₄(10-10)", "note": "A path with no barrier was found."}], "agreement": {"margin": 0.03, "all methods but RPBE": {"on_each_member's_sign": {"agree": 9, "disagree": 0, "too_close_to_tell": 1}, "on_each_pair's_order": {"agree": 35, "disagree": 6, "too_close_to_tell": 4}}, "all methods": {"on_each_member's_sign": {"agree": 9, "disagree": 0, "too_close_to_tell": 1}, "on_each_pair's_order": {"agree": 35, "disagree": 6, "too_close_to_tell": 4}}, "HSE06-D3(BJ) against r²SCAN+rVV10": {"on_each_member's_sign": {"agree": 9, "disagree": 0, "too_close_to_tell": 1}, "on_each_pair's_order": {"agree": 36, "disagree": 5, "too_close_to_tell": 4}, "mean_difference": 0.107, "mean_absolute_difference_as_percent_of_the_mean_size": 28.0, "mean_absolute_difference_in_changes_between_members_as_percent_of_their_mean_size": 27.2}, "rev-vdW-DF2 against r²SCAN+rVV10": {"on_each_member's_sign": {"agree": 9, "disagree": 0, "too_close_to_tell": 1}, "on_each_pair's_order": {"agree": 40, "disagree": 0, "too_close_to_tell": 5}, "mean_difference": -0.012, "mean_absolute_difference_as_percent_of_the_mean_size": 12.3, "mean_absolute_difference_in_changes_between_members_as_percent_of_their_mean_size": 18.7}, "RPBE against r²SCAN+rVV10": {"on_each_member's_sign": {"agree": 9, "disagree": 0, "too_close_to_tell": 1}, "on_each_pair's_order": {"agree": 40, "disagree": 0, "too_close_to_tell": 5}, "mean_difference": 0.198, "mean_absolute_difference_as_percent_of_the_mean_size": 45.1, "mean_absolute_difference_in_changes_between_members_as_percent_of_their_mean_size": 19.9}}}, {"quantity": "the largest rise on the whole way from the reactants to the products, any desorption included, in eV", "methods_and_checks": ["Plane-wave PAW DFT on slabs in VASP 6.6.1, with no zero-point terms. A learned potential proposed the structures, r²SCAN+rVV10 converged them, and any other method is a single point on those. This sort of step hasn't been checked against measurements. Where 17 saddles from the same search were set against experiments, mostly for small molecules on silicon and metals, r²SCAN+rVV10's energy from the gas was off by 0.38 eV on average (70% of their mean size), and too low in 16. These checks, and any counts of repeated searches, are from calculations in our DFT code, another code. The quickest 26 of 28 steps that were searched afresh in both codes had the same sort of outcome, though in one a search found only a part of the path. Their r²SCAN+rVV10 barriers and other energies differed by a mean 0.018 eV (under 2%), and by at most 0.05 eV but for two reaction energies (0.13 and 0.28 eV), whose searches probably found different products. The other 2 weren't compared. RPBE has no dispersion term, so can put a state that dispersion binds, as it does a large adsorbed molecule, far too high. The methods' agreement is therefore also counted without it."], "members": [{"member": "a free monolayer of MoS₂, with one top S in 16 missing", "note": "No saddle was found.", "r²SCAN+rVV10": 0.0}, {"member": "a free monolayer of WSe₂", "r²SCAN+rVV10": 1.17, "HSE06-D3(BJ)": 1.38, "rev-vdW-DF2": 0.99, "RPBE": 1.35}, {"member": "bare Cu₂O(111)", "note": "No saddle was found. Its own record lists a doubt.", "r²SCAN+rVV10": 0.0}, {"member": "bare GaSb(110)", "note": "No saddle was found.", "r²SCAN+rVV10": 0.0}, {"member": "bare Ge(111), with adatoms and rest atoms (2×2)", "note": "No saddle was found. Its own record lists a doubt.", "r²SCAN+rVV10": 0.0}, {"member": "bare InAs(110)", "note": "No saddle was found.", "r²SCAN+rVV10": 0.0}, {"member": "bare In₀.₅Ga₀.₅As(110)", "note": "Its own record lists a doubt. Its path leads to Cl (on 1 As) + Cl (on 1 Ga), in a form 0.52 eV above the lowest product found in r²SCAN+rVV10. The barrier to that one wasn't calculated.", "r²SCAN+rVV10": 0.03, "HSE06-D3(BJ)": 0.08, "rev-vdW-DF2": 0.01, "RPBE": 0.12}, {"member": "bare MgO(100)", "note": "Its own record lists a doubt.", "r²SCAN+rVV10": 0.89, "HSE06-D3(BJ)": 0.92, "rev-vdW-DF2": 0.91, "RPBE": 1.09}, {"member": "bare Si₀.₅Ge₀.₅(100), with buckled dimers (p(2×2))", "note": "No saddle was found. Its own record lists a doubt.", "r²SCAN+rVV10": 0.0}, {"member": "bare amorphous Al₂O₃", "note": "Its own record lists a doubt. Its path leads to Cl (on 1 Al) + Cl (on 1 O), in a form 1.37 eV above the lowest product found in r²SCAN+rVV10. The barrier to that one wasn't calculated.", "r²SCAN+rVV10": 0.66, "HSE06-D3(BJ)": 0.62, "rev-vdW-DF2": 0.66, "RPBE": 0.96}, {"member": "bare amorphous InGaZnO₄", "note": "A path with no barrier was found. The rise from the adsorbed complex is unknown. At the path's end the molecule's bond is only stretched, by 28%. Its full parting wasn't followed, and may have a barrier, and a much lower product."}, {"member": "bare bixbyite In₂O₃(111)", "note": "Its own record lists a doubt. Its path leads to Cl (on 1 In and 1 O) + Cl (on 2 In), in a form 0.58 eV above the lowest product found in r²SCAN+rVV10. The barrier to that one wasn't calculated.", "r²SCAN+rVV10": 0.07, "HSE06-D3(BJ)": 0.26, "rev-vdW-DF2": 0.11, "RPBE": 0.32}, {"member": "bare bixbyite Y₂O₃(111)", "note": "A path with no barrier was found. The rise from the adsorbed complex is unknown."}, {"member": "bare hexagonal La₂O₃(0001)", "note": "No saddle was found. At the path's end the molecule's bond is only stretched, by 27%. Its full parting wasn't followed, and may have a barrier, and a much lower product.", "r²SCAN+rVV10": 0.0}, {"member": "bare monoclinic ZrO₂(001)", "note": "A path with no barrier was found. The rise from the adsorbed complex is unknown. At the path's end the molecule's bond is only stretched, by 27%. Its full parting wasn't followed, and may have a barrier, and a much lower product."}, {"member": "bare rutile GeO₂(110)", "note": "Its own record lists a doubt.", "r²SCAN+rVV10": 0.75, "HSE06-D3(BJ)": 1.04, "rev-vdW-DF2": 0.69, "RPBE": 1.27}, {"member": "bare rutile SnO₂(110)", "note": "Its own record lists a doubt.", "r²SCAN+rVV10": 0.11, "HSE06-D3(BJ)": 0.22, "rev-vdW-DF2": 0.12, "RPBE": 0.29}, {"member": "bare wurtzite ZnO(10-10)", "note": "Its own record lists a doubt.", "r²SCAN+rVV10": 0.13, "HSE06-D3(BJ)": 0.09, "rev-vdW-DF2": 0.25, "RPBE": 0.24}, {"member": "bare α-Al₂O₃(1-102)", "note": "Its own record lists a doubt.", "r²SCAN+rVV10": 0.51, "HSE06-D3(BJ)": 0.66, "rev-vdW-DF2": 0.44, "RPBE": 0.73}, {"member": "bare β-Ga₂O₃(010)", "r²SCAN+rVV10": 0.07, "HSE06-D3(BJ)": 0.19, "rev-vdW-DF2": 0.09, "RPBE": 0.22}, {"member": "bare β-Si₃N₄(10-10)", "note": "No saddle was found. Its own record lists a doubt.", "r²SCAN+rVV10": 0.0}], "agreement": {"margin": 0.03, "all methods but RPBE": {"on_each_member's_sign": {"agree": 9, "disagree": 0, "too_close_to_tell": 1}, "on_each_pair's_order": {"agree": 35, "disagree": 6, "too_close_to_tell": 4}}, "all methods": {"on_each_member's_sign": {"agree": 9, "disagree": 0, "too_close_to_tell": 1}, "on_each_pair's_order": {"agree": 35, "disagree": 6, "too_close_to_tell": 4}}, "HSE06-D3(BJ) against r²SCAN+rVV10": {"on_each_member's_sign": {"agree": 9, "disagree": 0, "too_close_to_tell": 1}, "on_each_pair's_order": {"agree": 36, "disagree": 5, "too_close_to_tell": 4}, "mean_difference": 0.107, "mean_absolute_difference_as_percent_of_the_mean_size": 28.0, "mean_absolute_difference_in_changes_between_members_as_percent_of_their_mean_size": 27.2}, "rev-vdW-DF2 against r²SCAN+rVV10": {"on_each_member's_sign": {"agree": 9, "disagree": 0, "too_close_to_tell": 1}, "on_each_pair's_order": {"agree": 40, "disagree": 0, "too_close_to_tell": 5}, "mean_difference": -0.012, "mean_absolute_difference_as_percent_of_the_mean_size": 12.3, "mean_absolute_difference_in_changes_between_members_as_percent_of_their_mean_size": 18.7}, "RPBE against r²SCAN+rVV10": {"on_each_member's_sign": {"agree": 9, "disagree": 0, "too_close_to_tell": 1}, "on_each_pair's_order": {"agree": 39, "disagree": 2, "too_close_to_tell": 4}, "mean_difference": 0.22, "mean_absolute_difference_as_percent_of_the_mean_size": 50.1, "mean_absolute_difference_in_changes_between_members_as_percent_of_their_mean_size": 27.3}}}, {"quantity": "the saddle's energy from the gas, in eV", "methods_and_checks": ["Plane-wave PAW DFT on slabs in VASP 6.6.1, with no zero-point terms. A learned potential proposed the structures, r²SCAN+rVV10 converged them, and any other method is a single point on those. This sort of step hasn't been checked against measurements. Where 17 saddles from the same search were set against experiments, mostly for small molecules on silicon and metals, r²SCAN+rVV10's energy from the gas was off by 0.38 eV on average (70% of their mean size), and too low in 16. These checks, and any counts of repeated searches, are from calculations in our DFT code, another code. The quickest 26 of 28 steps that were searched afresh in both codes had the same sort of outcome, though in one a search found only a part of the path. Their r²SCAN+rVV10 barriers and other energies differed by a mean 0.018 eV (under 2%), and by at most 0.05 eV but for two reaction energies (0.13 and 0.28 eV), whose searches probably found different products. The other 2 weren't compared. RPBE has no dispersion term, so can put a state that dispersion binds, as it does a large adsorbed molecule, far too high. The methods' agreement is therefore also counted without it."], "members": [{"member": "a free monolayer of MoS₂, with one top S in 16 missing", "note": "A path with no barrier was found."}, {"member": "a free monolayer of WSe₂", "r²SCAN+rVV10": 0.89, "HSE06-D3(BJ)": 1.04, "rev-vdW-DF2": 0.67, "RPBE": 1.38}, {"member": "bare Cu₂O(111)", "note": "A path with no barrier was found."}, {"member": "bare GaSb(110)", "note": "A path with no barrier was found."}, {"member": "bare Ge(111), with adatoms and rest atoms (2×2)", "note": "A path with no barrier was found."}, {"member": "bare InAs(110)", "note": "A path with no barrier was found."}, {"member": "bare In₀.₅Ga₀.₅As(110)", "note": "Its own record lists a doubt. Its path leads to Cl (on 1 As) + Cl (on 1 Ga), in a form 0.52 eV above the lowest product found in r²SCAN+rVV10. The barrier to that one wasn't calculated.", "r²SCAN+rVV10": -0.67, "HSE06-D3(BJ)": -0.44, "rev-vdW-DF2": -0.76, "RPBE": -0.11}, {"member": "bare MgO(100)", "note": "Its own record lists a doubt.", "r²SCAN+rVV10": 0.15, "HSE06-D3(BJ)": 0.28, "rev-vdW-DF2": 0.21, "RPBE": 0.8}, {"member": "bare Si₀.₅Ge₀.₅(100), with buckled dimers (p(2×2))", "note": "A path with no barrier was found."}, {"member": "bare amorphous Al₂O₃", "note": "Its own record lists a doubt. Its path leads to Cl (on 1 Al) + Cl (on 1 O), in a form 1.37 eV above the lowest product found in r²SCAN+rVV10. The barrier to that one wasn't calculated.", "r²SCAN+rVV10": -0.04, "HSE06-D3(BJ)": 0.08, "rev-vdW-DF2": 0.0, "RPBE": 0.65}, {"member": "bare amorphous InGaZnO₄", "note": "A path with no barrier was found. At the path's end the molecule's bond is only stretched, by 28%. Its full parting wasn't followed, and may have a barrier, and a much lower product."}, {"member": "bare bixbyite In₂O₃(111)", "note": "Its own record lists a doubt. Its path leads to Cl (on 1 In and 1 O) + Cl (on 2 In), in a form 0.58 eV above the lowest product found in r²SCAN+rVV10. The barrier to that one wasn't calculated.", "r²SCAN+rVV10": -0.6, "HSE06-D3(BJ)": -0.28, "rev-vdW-DF2": -0.47, "RPBE": 0.32}, {"member": "bare bixbyite Y₂O₃(111)", "note": "A path with no barrier was found."}, {"member": "bare hexagonal La₂O₃(0001)", "note": "A path with no barrier was found. At the path's end the molecule's bond is only stretched, by 27%. Its full parting wasn't followed, and may have a barrier, and a much lower product."}, {"member": "bare monoclinic ZrO₂(001)", "note": "A path with no barrier was found. At the path's end the molecule's bond is only stretched, by 27%. Its full parting wasn't followed, and may have a barrier, and a much lower product."}, {"member": "bare rutile GeO₂(110)", "note": "Its own record lists a doubt.", "r²SCAN+rVV10": 0.15, "HSE06-D3(BJ)": 0.51, "rev-vdW-DF2": 0.15, "RPBE": 1.27}, {"member": "bare rutile SnO₂(110)", "note": "Its own record lists a doubt.", "r²SCAN+rVV10": -0.77, "HSE06-D3(BJ)": -0.5, "rev-vdW-DF2": -0.67, "RPBE": 0.25}, {"member": "bare wurtzite ZnO(10-10)", "note": "Its own record lists a doubt.", "r²SCAN+rVV10": -0.73, "HSE06-D3(BJ)": -0.61, "rev-vdW-DF2": -0.54, "RPBE": -0.02}, {"member": "bare α-Al₂O₃(1-102)", "note": "Its own record lists a doubt.", "r²SCAN+rVV10": -0.28, "HSE06-D3(BJ)": -0.03, "rev-vdW-DF2": -0.33, "RPBE": 0.55}, {"member": "bare β-Ga₂O₃(010)", "r²SCAN+rVV10": -0.83, "HSE06-D3(BJ)": -0.5, "rev-vdW-DF2": -0.71, "RPBE": 0.05}, {"member": "bare β-Si₃N₄(10-10)", "note": "A path with no barrier was found."}], "agreement": {"margin": 0.03, "all methods but RPBE": {"on_each_member's_sign": {"agree": 8, "disagree": 1, "too_close_to_tell": 1}, "on_each_pair's_order": {"agree": 38, "disagree": 6, "too_close_to_tell": 1}}, "all methods": {"on_each_member's_sign": {"agree": 4, "disagree": 5, "too_close_to_tell": 1}, "on_each_pair's_order": {"agree": 38, "disagree": 6, "too_close_to_tell": 1}}, "HSE06-D3(BJ) against r²SCAN+rVV10": {"on_each_member's_sign": {"agree": 8, "disagree": 1, "too_close_to_tell": 1}, "on_each_pair's_order": {"agree": 41, "disagree": 2, "too_close_to_tell": 2}, "mean_difference": 0.228, "mean_absolute_difference_as_percent_of_the_mean_size": 44.6, "mean_absolute_difference_in_changes_between_members_as_percent_of_their_mean_size": 17.4}, "rev-vdW-DF2 against r²SCAN+rVV10": {"on_each_member's_sign": {"agree": 9, "disagree": 0, "too_close_to_tell": 1}, "on_each_pair's_order": {"agree": 41, "disagree": 3, "too_close_to_tell": 1}, "mean_difference": 0.028, "mean_absolute_difference_as_percent_of_the_mean_size": 19.6, "mean_absolute_difference_in_changes_between_members_as_percent_of_their_mean_size": 22.4}, "RPBE against r²SCAN+rVV10": {"on_each_member's_sign": {"agree": 4, "disagree": 5, "too_close_to_tell": 1}, "on_each_pair's_order": {"agree": 39, "disagree": 5, "too_close_to_tell": 1}, "mean_difference": 0.787, "mean_absolute_difference_as_percent_of_the_mean_size": 154.0, "mean_absolute_difference_in_changes_between_members_as_percent_of_their_mean_size": 38.3}}}, {"quantity": "the reaction energy, in eV", "methods_and_checks": ["Plane-wave PAW DFT on slabs in VASP 6.6.1, with no zero-point terms. A learned potential proposed the structures, r²SCAN+rVV10 converged them, and any other method is a single point on those. This sort of step hasn't been checked against measurements. Where 17 saddles from the same search were set against experiments, mostly for small molecules on silicon and metals, r²SCAN+rVV10's energy from the gas was off by 0.38 eV on average (70% of their mean size), and too low in 16. These checks, and any counts of repeated searches, are from calculations in our DFT code, another code. The quickest 26 of 28 steps that were searched afresh in both codes had the same sort of outcome, though in one a search found only a part of the path. Their r²SCAN+rVV10 barriers and other energies differed by a mean 0.018 eV (under 2%), and by at most 0.05 eV but for two reaction energies (0.13 and 0.28 eV), whose searches probably found different products. The other 2 weren't compared. RPBE has no dispersion term, so can put a state that dispersion binds, as it does a large adsorbed molecule, far too high. The methods' agreement is therefore also counted without it. A member's note names its product. In a plain one just one of the gas's bonds has parted, no halogen has taken the site of one of the surface's anions, and no two of those have bonded. A product that has reacted further can lie far lower, and so doesn't compare with plain ones."], "members": [{"member": "a free monolayer of MoS₂, with one top S in 16 missing", "note": "Its path ends as Cl (held as an anion, with a Bader charge of -0.6, near the surface but with no covalent bond to it) + Cl (on 3 Mo).", "r²SCAN+rVV10": -2.43, "HSE06-D3(BJ)": -2.51, "rev-vdW-DF2": -2.42, "RPBE": -1.24}, {"member": "a free monolayer of WSe₂", "note": "Its path ends as Cl (held as an anion, with a Bader charge of -0.6, near the surface but with no covalent bond to it) + Cl (on 1 Se).", "r²SCAN+rVV10": 0.69, "HSE06-D3(BJ)": 0.78, "rev-vdW-DF2": 0.48, "RPBE": 1.17}, {"member": "bare Cu₂O(111)", "note": "Its own record lists a doubt. Its path ends as 2 Cl (each on 1 Cu), with the surface's Cu78–Cu90 formed, and Cu80–Cu81 and Cu80–Cu90 parted. The product's fragments have taken electrons from the slab's valence band, which all but closes its gap. Semilocal DFT tends to spread such holes out, and so probably puts this product too low.", "r²SCAN+rVV10": -4.38, "HSE06-D3(BJ)": -3.54, "rev-vdW-DF2": -3.81, "RPBE": -3.12}, {"member": "bare GaSb(110)", "note": "Its path ends as Cl (on 1 Ga) + Cl (on 1 Sb). It's to the lowest product found, which is at another bond or site than the path. The path's own is -3.25 eV in r²SCAN+rVV10. The lowest product found is another form of Cl (on 1 Ga) + Cl (on 1 Sb).", "r²SCAN+rVV10": -3.66, "HSE06-D3(BJ)": -3.69, "rev-vdW-DF2": -3.41, "RPBE": -2.85}, {"member": "bare Ge(111), with adatoms and rest atoms (2×2)", "note": "Its own record lists a doubt. Its path ends as 2 Cl (each on 1 Ge).", "r²SCAN+rVV10": -4.12, "HSE06-D3(BJ)": -4.12, "rev-vdW-DF2": -3.65, "RPBE": -3.31}, {"member": "bare InAs(110)", "note": "Its path ends as Cl (on 1 As) + Cl (on 1 In). It's to the lowest product found, which is at another bond or site than the path. The path's own is -2.87 eV in r²SCAN+rVV10. The lowest product found is another form of Cl (on 1 As) + Cl (on 1 In).", "r²SCAN+rVV10": -3.24, "HSE06-D3(BJ)": -3.26, "rev-vdW-DF2": -3.01, "RPBE": -2.51}, {"member": "bare In₀.₅Ga₀.₅As(110)", "note": "Its own record lists a doubt. Its path ends as Cl (on 1 As) + Cl (on 1 Ga). It's to the lowest product found, which is at another bond or site than the path. The path's own is -2.89 eV in r²SCAN+rVV10. The lowest product found is another form of Cl (on 1 As) + Cl (on 1 Ga).", "r²SCAN+rVV10": -3.42, "HSE06-D3(BJ)": -3.45, "rev-vdW-DF2": -3.16, "RPBE": -2.59}, {"member": "bare MgO(100)", "note": "Its own record lists a doubt. Its path ends as Cl (on 1 Mg) + Cl (on 1 O). It's to the lowest product found, which is at another bond or site than the path. The path's own is -0.05 eV in r²SCAN+rVV10. The lowest product found is Cl (on 1 Mg) + Cl (on 2 Mg).", "r²SCAN+rVV10": -0.35, "HSE06-D3(BJ)": -0.11, "rev-vdW-DF2": -0.09, "RPBE": 0.42}, {"member": "bare Si₀.₅Ge₀.₅(100), with buckled dimers (p(2×2))", "note": "Its own record lists a doubt. Its path ends as Cl (on 1 Ge) + Cl (on 1 Si). It's to the lowest product found, which has an unpaired electron on each of two dangling bonds. The path's own is -4.78 eV in r²SCAN+rVV10. The lowest product found is 2 Cl (each on 1 Si).", "r²SCAN+rVV10": -5.2, "HSE06-D3(BJ)": -5.07, "rev-vdW-DF2": -4.42, "RPBE": -4.02}, {"member": "bare amorphous Al₂O₃", "note": "Its own record lists a doubt. Its path ends as Cl (on 1 Al) + Cl (on 1 O), with the surface's Al58–O82 formed. It's to the lowest product found, which is at another bond or site than the path. The path's own is -0.28 eV in r²SCAN+rVV10. The lowest product also has O50–Al88 and O56–Al88 formed, and O67–Al75 parted, which its energy includes. The lowest product found is another form of Cl (on 1 Al) + Cl (on 1 O).", "r²SCAN+rVV10": -1.65, "HSE06-D3(BJ)": -1.61, "rev-vdW-DF2": -1.57, "RPBE": -0.94}, {"member": "bare amorphous InGaZnO₄", "note": "Its own record lists a doubt. At the path's end the molecule's bond is only stretched, by 28%. Its full parting wasn't followed, and may have a barrier, and a much lower product. Its path ends as Cl (on 1 O) + Cl (on 1 Zn). It's to the lowest product found, which is at another bond or site than the path. The path's own is -1.28 eV in r²SCAN+rVV10. The lowest product also has Zn60–O61 parted, which its energy includes. The lowest product found is Cl (on 1 O and 1 Zn) + Cl (on 2 Zn).", "r²SCAN+rVV10": -1.81, "HSE06-D3(BJ)": -1.74, "rev-vdW-DF2": -1.43, "RPBE": -0.73}, {"member": "bare bixbyite In₂O₃(111)", "note": "Its own record lists a doubt. Its path ends as Cl (on 1 In and 1 O) + Cl (on 2 In), with the surface's In103–O115 parted. It's to the lowest product found, which is at another bond or site than the path. The path's own is -1.48 eV in r²SCAN+rVV10. The lowest product found is Cl (on 1 O) + Cl (on 2 In).", "r²SCAN+rVV10": -2.07, "HSE06-D3(BJ)": -2.03, "rev-vdW-DF2": -1.73, "RPBE": -0.98}, {"member": "bare bixbyite Y₂O₃(111)", "note": "Its path ends as Cl (on 1 O) + Cl (on 3 Y). It's to the lowest product found, which is at another bond or site than the path. The path's own is -2.41 eV in r²SCAN+rVV10. The lowest product found is another form of Cl (on 1 O) + Cl (on 3 Y).", "r²SCAN+rVV10": -2.71, "HSE06-D3(BJ)": -2.73, "rev-vdW-DF2": -2.42, "RPBE": -1.77}, {"member": "bare hexagonal La₂O₃(0001)", "note": "At the path's end the molecule's bond is only stretched, by 27%. Its full parting wasn't followed, and may have a barrier, and a much lower product. Its path ends as Cl (on 1 La) + Cl (on 2 La and 1 O). It's to the lowest product found, which is at another bond or site than the path. The path's own is -1.22 eV in r²SCAN+rVV10. The lowest product also has La58–O85 and La60–O87 formed, which its energy includes. The lowest product found is Cl (on 1 La and 1 O) + Cl (on 3 La).", "r²SCAN+rVV10": -1.54, "HSE06-D3(BJ)": -1.69, "rev-vdW-DF2": -1.24, "RPBE": -0.46}, {"member": "bare monoclinic ZrO₂(001)", "note": "At the path's end the molecule's bond is only stretched, by 27%. Its full parting wasn't followed, and may have a barrier, and a much lower product. Its path ends as Cl (on 1 O and 2 Zr) + Cl (on 1 Zr). It's to the lowest product found, which is at another bond or site than the path. The path's own is -1.09 eV in r²SCAN+rVV10. The lowest product also has Zr87–O92 formed, and Zr85–O92 parted, which its energy includes. The lowest product found is Cl (on 1 O and 1 Zr) + Cl (on 2 Zr).", "r²SCAN+rVV10": -2.29, "HSE06-D3(BJ)": -2.45, "rev-vdW-DF2": -1.93, "RPBE": -0.9}, {"member": "bare rutile GeO₂(110)", "note": "Its own record lists a doubt. Its path ends as Cl (on 1 Ge) + Cl (on 1 O). It's to the lowest product found, which is at another bond or site than the path. The path's own is -0.74 eV in r²SCAN+rVV10. The lowest product found is another form of Cl (on 1 Ge) + Cl (on 1 O).", "r²SCAN+rVV10": -0.76, "HSE06-D3(BJ)": -0.7, "rev-vdW-DF2": -0.53, "RPBE": 0.37}, {"member": "bare rutile SnO₂(110)", "note": "Its own record lists a doubt. Its path ends as Cl (on 1 O) + Cl (on 1 Sn).", "r²SCAN+rVV10": -1.45, "HSE06-D3(BJ)": -1.44, "rev-vdW-DF2": -1.13, "RPBE": -0.32}, {"member": "bare wurtzite ZnO(10-10)", "note": "Its own record lists a doubt. Its path ends as Cl (on 1 O and 1 Zn) + Cl (on 2 Zn), with the surface's Zn114–O121 formed, and Zn114–O122 parted. It's to the lowest product found, which is at another bond or site than the path. The path's own is -1.42 eV in r²SCAN+rVV10. The lowest product found is Cl (on 1 O) + Cl (on 2 Zn).", "r²SCAN+rVV10": -1.6, "HSE06-D3(BJ)": -1.52, "rev-vdW-DF2": -1.35, "RPBE": -0.76}, {"member": "bare α-Al₂O₃(1-102)", "note": "Its own record lists a doubt. Its path ends as Cl (on 1 Al) + Cl (on 1 O). It's to the lowest product found, which is at another bond or site than the path. The path's own is -0.58 eV in r²SCAN+rVV10. The lowest product found is another form of Cl (on 1 Al) + Cl (on 1 O).", "r²SCAN+rVV10": -0.88, "HSE06-D3(BJ)": -0.85, "rev-vdW-DF2": -0.76, "RPBE": -0.03}, {"member": "bare β-Ga₂O₃(010)", "note": "Its path ends as Cl (on 1 O) + Cl (on 2 Ga), with the surface's O90–Ga104 formed. It's to the lowest product found, which is at another bond or site than the path. The path's own is -1.73 eV in r²SCAN+rVV10. The lowest product found is another form of Cl (on 1 O) + Cl (on 2 Ga).", "r²SCAN+rVV10": -2.16, "HSE06-D3(BJ)": -2.01, "rev-vdW-DF2": -1.78, "RPBE": -0.87}, {"member": "bare β-Si₃N₄(10-10)", "note": "Its own record lists a doubt. Its path ends as Cl (on 1 N) + Cl (on 1 Si), with the surface's N44–Si80 parted. It's to the lowest product found, which is at another bond or site than the path. The path's own is -4.05 eV in r²SCAN+rVV10. The lowest product also has N45–Si81 parted, which its energy includes. The lowest product found is 2 Cl (each on 1 Si), with the surface's N44–Si80 and N45–Si81 and N47–Si83 parted, which leaves two unpaired electrons on the surface.", "r²SCAN+rVV10": -6.88, "HSE06-D3(BJ)": -6.3, "rev-vdW-DF2": -6.4, "RPBE": -6.12}], "agreement": {"margin": 0.03, "all methods but RPBE": {"on_each_member's_sign": {"agree": 21, "disagree": 0}, "on_each_pair's_order": {"agree": 203, "disagree": 5, "too_close_to_tell": 2}}, "all methods": {"on_each_member's_sign": {"agree": 18, "disagree": 2, "too_close_to_tell": 1}, "on_each_pair's_order": {"agree": 198, "disagree": 9, "too_close_to_tell": 3}}, "HSE06-D3(BJ) against r²SCAN+rVV10": {"on_each_member's_sign": {"agree": 21, "disagree": 0}, "on_each_pair's_order": {"agree": 205, "disagree": 4, "too_close_to_tell": 1}, "mean_difference": 0.089, "mean_absolute_difference_as_percent_of_the_mean_size": 5.3, "mean_absolute_difference_in_changes_between_members_as_percent_of_their_mean_size": 11.0}, "rev-vdW-DF2 against r²SCAN+rVV10": {"on_each_member's_sign": {"agree": 21, "disagree": 0}, "on_each_pair's_order": {"agree": 208, "disagree": 1, "too_close_to_tell": 1}, "mean_difference": 0.293, "mean_absolute_difference_as_percent_of_the_mean_size": 12.3, "mean_absolute_difference_in_changes_between_members_as_percent_of_their_mean_size": 11.3}, "RPBE against r²SCAN+rVV10": {"on_each_member's_sign": {"agree": 18, "disagree": 2, "too_close_to_tell": 1}, "on_each_pair's_order": {"agree": 202, "disagree": 6, "too_close_to_tell": 2}, "mean_difference": 0.969, "mean_absolute_difference_as_percent_of_the_mean_size": 38.2, "mean_absolute_difference_in_changes_between_members_as_percent_of_their_mean_size": 13.9}}}, {"quantity": "the adsorption energy, in eV"}]}